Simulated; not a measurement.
{"formula": "TiCl3", "space_group": "C2/c", "property": "magnetic ordering temperature, exchange couplings and magnons", "method": {"name": "r²SCAN+U+rVV10 (U = 1.4 eV on Ti) fit to collinear orders' energies, with a classical Monte Carlo", "program": "The DFT code and UppASD 6.0.2", "known_error": "On oxides and fluorides with a U it was mostly too low, and came within a quarter of the measured ordering temperature for 7 of 9 in our first test but only 1 of 11 in a second, where it gave 0.1 to 2 times the measured one, and it was far too high for a ferromagnetic iodide."}, "notes": ["These values belong to the calculated collinear order, which may well not be the real one, and another order would have others.", "The couplings are from the energies of collinear orders, with the relaxed crystal held. 12 runs were made, in cells of up to 64 atoms. The k-meshes have 8 to 16 points.", "The magnons are from linear spin-wave theory without anisotropy.", "The Curie–Weiss temperature is much rougher than an ordering temperature, and can have the wrong sign where couplings compete.", "A coupling's neighbours are the number of such pairs that an atom of its first site has, on average.", "With the same couplings, quantum spins S would have mean-field and Curie–Weiss temperatures (S + 1)/S times as large as these classical ones.", "With a U the couplings and magnons may still be too strong. Classical spins order too low, which can hide that in the temperature.", "An element's sites are numbered as they come in the structure.", "The remaining notes are on the crystal's structure and ground state.", "In our tests on five chlorides and bromides, the gap in r²SCAN with a U was up to 1.5 eV too narrow.", "r²SCAN+U+rVV10 can choose the wrong magnetic order, or give one to a crystal that really has none.", "A U can give moments to a compound with one d electron that really has none, as it does the metal SrVO₃, and VO₂, whose ions really pair.", "With a U, an order of the d orbitals can distort a crystal far more than it really does."], "caution": "Some of these results are doubtful; see the notes after them.", "values": {"neel_temperature_K": 5.4, "mean_field_temperature_K": 37, "curie_weiss_temperature_K": -24, "model_keeps_the_order": true, "magnon_bandwidth_meV": 13, "fastest_magnon_speed_km_per_s": 4.0, "slowest_magnon_speed_km_per_s": 1.2, "mean_spins_with_what_they_induce_μB": {"Ti1": 1.0, "Ti2": 1.0}, "chief_couplings": [{"pair": "Ti1–Ti2", "distance_Å": 3.49, "neighbours": 1, "spins": "opposed", "J_meV": -8.5}, {"pair": "Ti1–Ti2", "distance_Å": 3.61, "neighbours": 2, "spins": "parallel", "J_meV": 0.7}, {"pair": "Ti1–Ti1", "distance_Å": 5.82, "neighbours": 2, "spins": "parallel", "J_meV": 0.06}, {"pair": "Ti1–Ti1", "distance_Å": 6.11, "neighbours": 2, "spins": "parallel", "J_meV": 0.09}, {"pair": "Ti1–Ti1", "distance_Å": 6.22, "neighbours": 4, "spins": "opposed", "J_meV": 0.11}, {"pair": "Ti2–Ti2", "distance_Å": 6.11, "neighbours": 2, "spins": "parallel", "J_meV": 0.08}, {"pair": "Ti2–Ti2", "distance_Å": 6.22, "neighbours": 4, "spins": "opposed", "J_meV": 0.14}]}, "structure": {"cell": {"a": 6.107, "b": 10.847, "c": 11.642, "beta": 90.56}, "sites": [["Ti", "4e", 0, 0.0062, 0.25], ["Ti", "4e", 0, 0.328, 0.25], ["Cl", "8f", 0.149, 0.1673, 0.1291], ["Cl", "8f", 0.181, 0.1564, 0.6315], ["Cl", "8f", 0.1806, 0.4907, 0.1317]], "relaxed_in": "r²SCAN+U+rVV10 (U = 1.4 eV on Ti)", "starting_structure": "a measured one from the Crystallography Open Database"}, "ground_state": {"method": "r²SCAN+U+rVV10", "program": "dft", "energy_above_hull_meV_per_atom": 0, "magnetic_order": "antiferromagnetic", "kind_of_order_is_decided_in_this_method": false}, "notes_on_the_results": {"notes": ["They are fitted to E = −Σ J e·e over pairs of unit vectors, so a positive J favours parallel spins. There are 7 couplings, out to 6.2 Å, which take in those of longer bonds. The fit misses the energies by 0.01 meV per spin, where those energies span 10 meV per spin.", "All of one atom's couplings add up to: Ti1 +9.78, Ti2 +9.55 meV. In such a sum each counts as positive where it favours this order. In the model, parallel spins lie 8.0 meV per spin above this order, with the structure held.", "In the model this order is stable against every small turn, so no spiral, canting or other order lies lower.", "In one direction its order has next to no stiffness, since its layers or chains are hardly coupled or since couplings cancel, and a lone layer or chain of such spins never quite orders. So the Monte Carlo's figure is only an estimate: the temperature at which the order spreads across the finite sample that was simulated, or across one of its layers. Whether and where the real crystal orders would depend on its anisotropy and on quantum fluctuations, which are left out.", "The remaining notes are on the crystal's structure and ground state.", "The crystal's relaxation began in space group P-31c with 16 atoms in the primitive cell, and didn't keep that symmetry.", "The magnetic order is undecided, since the lowest states are too close to rank with confidence."]}, "run_times": {"this_property": ["r²SCAN+U+rVV10 single point, 12 runs (spin-polarised): from 11 s (32 atoms, 16 k-points) to 2.4 min (64 atoms, 8 k-points) on 16 vCPUs, summing to 8.0 min.", "UppASD, classical Heisenberg Monte Carlo temperature scan with the model's ground state and spin waves (8 spins and 40 couplings per cell, supercells of some thousands of spins): 36 s on 16 vCPUs (AMD EPYC).", "Together these used 2.3 vCPU-hours."]}}